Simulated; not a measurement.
{"material": "amorphous Ge₅Te₆₂Se₃₃", "nominal_atomic_percent": {"Ge": 5.0, "Se": 33.0, "Te": 62.0}, "how_its_cells_were_made": "A learned potential (a NEP) cooled 6 melts of about 100 atoms (starting temperature 1200 K) at 0.7 K/ps, under 0.3 GPa, and another, PET-MAD, annealed them. VASP, in r²SCAN+rVV10 without spin, then relaxed each glass's atoms and volume at 0 K. The melts were cooled under a load, which was chosen to bring six trial glasses near their measured densities. So fast a quench leaves more disorder than a real glass has, and the composition may really crystallise or unmix.", "cells": 6, "density": {"method": "The volume that VASP's r²SCAN+rVV10 gave after the learned potential's quench.", "known_error": "It was about 4% under the measured density in 32 chalcogenide glasses and films.", "g_per_cm3": 5.3}, "thermal_conductivity": {"method": "Calculated by the harmonic theory of Allen and Feldman, in r²SCAN+rVV10 without spin, by our plane-wave PAW DFT code. That relaxed each cell's atoms again at its volume, to 0.003 eV/Å, and found its force constants by perturbation theory, at 300 eV and Γ. They were interpolated to 4×4×4 wavevectors, with the long-ranged forces of the Born charges. Those forces are left out in cells 1, 2, 3, 5 and 6, where the filled and empty levels at that k-point, which may be a defect's, lie within 0.5 eV, and the levels there are smeared by 0.05 eV. A mode's diffusivity sums its couplings to the others by the heat flux, and we gave that sum's delta function a Gaussian's standard deviation of 0.28 meV, which is four spacings of the lower half of the modes. The modes have Bose–Einstein statistics, and the structure is frozen at every temperature. Anharmonicity, the long free paths of sound waves, any electrons' heat and a film's interfaces are left out.", "known_error": "It usually reads low, and it failed its check on changes. For about 35 chalcogenide glasses and films at room temperature, it gave a median of about 0.75 of the measured value, and 0.6 to 1.15 for eight in ten. Most bulk selenides read about 0.7, as did Ge₂Sb₂Te₅, the best-measured film, while one laboratory's films and two Te-rich glasses mostly read high. It followed the changes among bulk Ge–Ga–Se glasses, but among like tellurides it did worse than assuming none. Other temperatures are unchecked, and many such glasses soften or crystallise below 600 K.", "numerical_tests": "In tests on about ten chalcogenide cells, another k-point moved the value at 300 K by up to 4%, and the recommended 500 eV by about 1% at most. Leaving out the Born charges' forces lowered it by 2 to 6%. VASP's force constants, with our own sum, gave 7% more in one cell. Twice the atoms moved GeSe₂'s by −1 ± 3%.", "cautions": ["Some of these results are doubtful; see the notes after them."], "at_300_k_w_per_m_k": 0.135, "its_standard_error_over_the_cells": 0.003, "by_cell_at_300_k_w_per_m_k": {"1": 0.139, "2": 0.137, "3": 0.132, "4": 0.133, "5": 0.125, "6": 0.146}, "thermal_diffusivity_at_300_k_mm2_per_s": 0.114, "by_temperature_w_per_m_k": {"100 K": 0.128, "150 K": 0.133, "200 K": 0.134, "250 K": 0.135, "300 K": 0.135, "400 K": 0.136, "500 K": 0.136, "600 K": 0.136}, "notes_on_the_results": {"cautions": ["In cells 1, 4 and 6, some interpolated modes away from Γ are imaginary, and are left out."]}}, "minimum_thermal_conductivity": {"method": "Cahill and Pohl's formula, for comparison, with the speeds of sound from Voigt's averages of VASP's r²SCAN+rVV10 elastic constants. For those a learned potential proposed how the ions follow a strain.", "known_error": "It reads high. For about 35 chalcogenides, the value at 300 K was a median 1.3 times the measured one, and 1.1 to 2.1 for eight in ten. Such cells' Young's moduli average about 14% under the measured ones, so the speeds are probably a little low.", "longitudinal_and_transverse_speeds_km_per_s": [2.17, 1.16], "at_300_k_w_per_m_k": 0.24, "at_high_temperature_w_per_m_k": 0.24}, "thermodynamics": {"method": "Our harmonic sums over the same r²SCAN+rVV10 modes of our DFT code, at constant volume.", "known_error": "They weren't checked against measurements. They leave out anharmonicity, expansion, the glass transition and the configurational entropy.", "heat_capacity_j_per_g_k": {"100 K": 0.185, "150 K": 0.206, "200 K": 0.215, "250 K": 0.22, "300 K": 0.223, "400 K": 0.225, "500 K": 0.227, "600 K": 0.228}, "vibrational_entropy_at_300_k_j_per_k_and_mole_of_atoms": 48.9, "zero_point_energy_mev_per_atom": 19.3}, "vibrations": {"method": "Our sums over the same harmonic r²SCAN+rVV10 modes and Allen–Feldman diffusivities of our DFT code, with the cells pooled. A participation ratio is 1 where all atoms share a mode's energy equally.", "known_error": "They weren't checked against measurements. In four cells of various glasses, VASP's wavenumbers agreed within about 5 cm⁻¹ (root mean square). So small a cell describes the lowest band poorly, and overstates a localised mode's participation ratio.", "columns": ["per cent of the modes", "their mean diffusivity in mm²/s", "per cent of the conductivity at 300 K", "their mean participation ratio at Γ", "per cent of the infrared intensity at Γ, by the Born charges of cell 4"], "by_wavenumber_per_cm": {"0 to 20": [4.3, 0.416, 16.1, 0.42, 0.8], "20 to 40": [13.1, 0.247, 29.0, 0.48, 5.0], "40 to 60": [15.1, 0.172, 23.3, 0.47, 7.1], "60 to 80": [14.8, 0.125, 16.5, 0.44, 9.5], "80 to 100": [11.5, 0.079, 8.1, 0.33, 12.6], "100 to 120": [7.1, 0.043, 2.7, 0.2, 16.6], "120 to 140": [5.3, 0.028, 1.3, 0.14, 8.9], "140 to 160": [6.4, 0.025, 1.4, 0.12, 5.5], "160 to 180": [6.8, 0.017, 1.0, 0.11, 5.2], "180 to 200": [4.3, 0.009, 0.3, 0.06, 7.2], "200 to 220": [4.3, 0.005, 0.2, 0.05, 3.1], "220 to 240": [2.2, 0.002, 0.0, 0.04, 3.3], "240 to 260": [1.6, 0.003, 0.0, 0.04, 5.7], "260 to 280": [1.8, 0.002, 0.0, 0.04, 5.7], "280 to 300": [1.2, 0.002, 0.0, 0.04, 3.9], "300 to 320": [0.2, 0.002, 0.0, 0.04, 0.0]}}, "run_times": ["r²SCAN+rVV10 relaxation, perturbation theory and Allen–Feldman sums in our DFT code, 5 runs (100 atoms): 2,920 to 3,785 s each on 16 vCPUs (AMD EPYC).", "r²SCAN+rVV10 relaxation, perturbation theory with a field and Allen–Feldman sums in our DFT code (100 atoms): 3,658 s on 16 vCPUs (AMD EPYC)."]}